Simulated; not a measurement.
{"formula": "TcBr2", "space_group": "C2/m", "property": "relaxed structure and formation energy", "method": {"name": "r²SCAN+rVV10", "program": "dft", "known_error": "On crystals of molecules or chains in our tests, it missed measured formation enthalpies by 0.07 eV per atom and volumes by 3% on average. Its competing phases and elements may have used any of our builds. Put on one zero, their energies agreed within 0.13 meV per atom in nine of ten, but about one magnetic run in fifty ended in another state."}, "notes": ["A learned potential took the relaxation's first steps, and DFT finished it. No distortion of lower symmetry was looked for, except any that an order of spins or orbitals brings, so the crystal may be unstable against one.", "The hull is built from a list of measured and predicted phases of these elements, in the same method. Most of those were relaxed by a learned potential and then loosely by DFT, which in a few left the potential's cell as it was.", "In our tests the cohesive energies of 22 transition metals missed by 0.4 eV per atom on average, and a compound carries its elements' errors in proportion.", "The density takes Tc's mass number as 98.", "A label such as Br1 counts that element's sites, in the structure's order.", "The formation energy is relative to hcp Tc and solid Br₂.", "Our list of phases has no other structure of this formula, so none was compared.", "Technetium has no stable isotope, so this crystal is radioactive."], "caution": "Some of these results are doubtful; see the notes after them.", "values": {"formation_energy_eV_per_atom": -0.448, "energy_above_hull_meV_per_atom": 24, "cohesive_energy_eV_per_atom": 3.65, "band_gap_eV": 0.77, "gap_is_direct": false, "least_direct_gap_eV": 0.94, "density_g_per_cm3": 5.3, "volume_Å3_per_atom": 26.92, "magnetic_order": "none", "dimensions_of_bonding": 1, "is_polar": false, "nearest_neighbours_Å": {"Tc–Tc": 2.11, "Tc–Br": 2.53}, "neighbours": {"Tc": "1 Tc at 2.11 Å and 4 Br (2 at 2.53 and 2 at 2.54 Å) [TcBr₄, all to one side, with angles of 82, 90, 91 and 150°]", "Br1": "2 Tc at 2.53 Å (91° apart)", "Br2": "2 Tc at 2.54 Å (90° apart)"}, "lowest_mixture_of_other_formulas": [{"formula": "TcBr4", "space_group": "Pbca", "share_of_atoms": 0.833, "formation_energy_eV_per_atom": -0.566, "structure_is_from": "the Materials Project"}, {"formula": "Tc", "share_of_atoms": 0.167}], "energy_above_that_mixture_meV_per_atom": 24}, "structure": {"cell": {"a": 13.127, "b": 3.603, "c": 7.276, "beta": 110.21}, "sites": [["Tc", "4i", 0.014, 0, 0.152], ["Br", "4i", 0.3448, 0, 0.7115], ["Br", "4i", 0.3897, 0, 0.2018]], "relaxed_in": "r²SCAN+rVV10", "before_relaxation": {"source": "a calculated one from the Alexandria database", "space_group": "C2/m", "cell": {"a": 14.437, "b": 3.646, "c": 7.926, "beta": 111.52}, "sites": [["Tc", "4i", 0.0116, 0, 0.1435], ["Br", "4i", 0.3592, 0, 0.7209], ["Br", "4i", 0.3961, 0, 0.1757]]}}, "notes_on_the_results": {"notes": ["Through its 4 Br, Tc shares edges with 2 Tc.", "The strongest bonds, judged by their lengths, form chains, and the shortest contact between those is Br–Br at 3.69 Å.", "No lower state came from starting with parallel or opposed spins.", "The band gap is indirect, from the zone-boundary point k = (0.5, 0.5, 0) to a point near k = (1, 0.24, 0). The least direct gap lies at a point near k = (0, 0.51, 0.5). Here k is in the reciprocal axes of the conventional cell.", "At its size, the gap in r²SCAN+rVV10 is typically 20 to 40% too narrow, by our tests, and can be under half the real one."]}, "run_times": {"relaxation_and_ground_state": ["The learned potential PET-MAD, first guess at the structure, which DFT may not use (6 atoms): 13 s on 4 vCPUs (AMD EPYC).", "r²SCAN+rVV10 single point, 2 runs (6 atoms): 7 s (288 k-points) and 10 s (60 k-points, spin-polarised) on 4 vCPUs.", "r²SCAN+rVV10 relaxation, 3 runs (6 atoms): from 5 s (108 k-points, 2 steps) to 13 s (96 k-points, 9 steps) on 4 vCPUs, summing to 26 s.", "r²SCAN+rVV10 single point, 2 runs (6 atoms, 108 k-points, light settings): 7 s and 13 s (spin-polarised) on 4 vCPUs.", "r²SCAN+rVV10 single point with band energies (6 atoms, 144 k-points, bands at 216 k-points): 7 s on 16 vCPUs (AMD EPYC).", "r²SCAN+rVV10 single point with band energies (6 atoms, 144 k-points, bands at 54 k-points): 14 s on 4 vCPUs (AMD EPYC).", "Together these used 7.9 vCPU-minutes."]}}